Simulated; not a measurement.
{"material": "amorphous SiO₂/largely crystalline HfO₂ with an oxide layer of 75% Mo and 25% Te", "family": "dipole layers between amorphous silica and largely crystalline hafnia", "design": {"dopant": "Te", "codopant": "Mo", "share": 75}, "added_cations_1e14_per_cm2": {"Mo": 5.44, "Te": 1.81}, "method": "Learned potentials made this structure. NEP89 quenched the two films, and PET-MAD relaxed them, and then, with every mass set to 25 u, melted the middle of the stack at 5000 K, held it at 3200 K for 4.5 ps, cooled it to 1400 K in 9 ps and then to 100 K, and relaxed it. r²SCAN at 500 eV (PAW, Γ point, dipole correction) then relaxed it for up to 12 steps, towards 0.12 eV/Å. Atoms tagged 0 stayed where the potentials put them, and those tagged 2 moved as one body. The undoped stacks' and crystalline oxides' values were calculated beforehand in the DFT code, with the same PAW files. A threshold shift is the vacuum step of a blank, which is the same stack with a layer of HfO₂, less this stack's.", "check_against_measurements": "This method missed its check: for six elements, differences between mean shifts were 0.32 V off, where 0.25 was allowed and predicting no change gives 0.44. That supports a large change's direction, and not its size. The other quantities are unchecked. No measured shift was compared for Mo. No measured shift was compared for Te.", "limits": "There is no silicon channel, gate metal or fixed charge, and the layer was put at the interface by hand. The potentials have no explicit long-range electrostatics. PET-MAD's energies favour large dipoles more than r²SCAN's do, so it probably exaggerates differences between layers. The slab's free faces can set its gap. The melt's height is fixed by an assumed volume for each oxide, which the added thickness mostly repeats.", "note": "This is one small glass. Its step scatters from glass to glass by 0.6 to 1.2 V, depending on the layer, so only the mean of many is a prediction. A state's shares are as the DFT code divides it among the atoms, and another division would give other shares.", "zero_of_the_shifts": "The blank only adds HfO₂ to HfO₂, which should shift nothing, yet its vacuum step lies 0.26 ± 0.05 V from that of the stack with no layer, for an unknown cause. So the zero of these shifts is unsure by about that much, and those from the blank were mostly more negative than the measured ones.", "threshold_shift_of_all_cells_V": {"mean": -0.479, "standard_error": 0.072, "cells": 123, "mean_from_the_stack_with_no_layer": -0.195}, "r2SCAN": {"vacuum_step_hafnia_less_silica_eV": -0.875, "slab_gap_eV": 2.337, "highest_filled_state_shares": {"Si": 0.01, "O": 0.95, "Hf": 0.03, "Te": 0.0, "Mo": 0.01}, "lowest_empty_state_shares": {"Si": 0.0, "O": 0.38, "Hf": 0.04, "Te": 0.0, "Mo": 0.58}, "threshold_shift_V": -0.909, "largest_force_left_eV_per_angstrom": 0.098, "dopants": {"Mo": {"effective_coordination_number": 4.08, "oxygen_bond_angstrom": 1.804, "share_of_its_oxygens_on_Si": 0.1, "share_of_its_oxygens_on_Hf": 0.69}, "Te": {"effective_coordination_number": 3.37, "oxygen_bond_angstrom": 1.908, "share_of_its_oxygens_on_Si": 0.57, "share_of_its_oxygens_on_Hf": 0.14}}, "Si_O_Si_bridges": 42, "oxygens_on_one_Si": 12, "O_O_bonds": 0}, "structure_from_the_learned_potentials": {"cell_angstrom": [10.5, 10.5, 31.0], "elements": "Si Si Si O O Si O Si O O O O O Si O Si O Si O O O Si O O Si O O O O O Si Si Si O Si Si O Si O O O O Si O Si O O O O O Si Si O O O Si Si O O O Si O O Si O O O O O O O O O O Hf O Hf Hf Hf O O Hf O O O O O O Hf Hf O Hf Hf O O Hf Hf O O Hf Hf Hf O O O Hf O Hf O Hf Hf O O O O O Hf O O Hf O O O O O O O O O O Hf O O O O O Hf O O Hf O O O Hf O O Te Mo Mo Mo O O O Mo O O O Te O O O O Mo O O O Mo O O O O O O O", "tags": "011111111000010101011101111100100011001111100111110000000001000010010111211122221121122112212122121221212111221211121122111121211211222121222221111111111111111111111111111111", "positions_angstrom": [[6.223, 4.49, 6.723], [5.431, 4.232, 9.573], [8.886, 2.337, 11.092], [3.442, 2.382, 12.094], [7.979, 10.487, 13.341], [2.789, 5.496, 9.655], [1.23, 5.017, 9.298], [4.17, 2.556, 17.182], [9.845, 1.222, 11.7], [4.187, 0.811, 6.072], [7.568, 8.087, 6.174], [6.368, 3.982, 8.251], [7.666, 4.291, 5.975], [3.466, 7.453, 11.668], [9.73, 7.758, 7.655], [3.129, 0.848, 11.669], [4.166, 2.169, 8.266], [6.544, 10.474, 12.589], [9.373, 4.705, 7.909], [8.121, 3.062, 12.355], [3.203, 10.4, 12.96], [4.016, 9.27, 13.828], [4.89, 8.663, 6.527], [3.623, 7.794, 13.226], [8.501, 3.157, 13.972], [3.707, 6.73, 8.894], [5.91, 5.718, 10.024], [6.839, 10.033, 11.035], [3.679, 10.112, 8.366], [10.27, 10.38, 7.383], [7.398, 0.106, 9.618], [9.988, 9.17, 8.396], [6.169, 7.696, 6.983], [6.127, 0.39, 8.548], [5.226, 7.107, 9.544], [5.056, 2.769, 12.216], [9.416, 6.224, 5.625], [9.2, 7.764, 6.12], [9.688, 3.518, 10.284], [9.378, 7.341, 17.258], [5.594, 9.48, 13.443], [1.735, 0.439, 10.905], [1.241, 9.424, 10.591], [8.571, 9.499, 9.074], [10.389, 3.931, 8.922], [4.853, 7.888, 10.906], [8.014, 1.583, 9.926], [9.192, 4.648, 14.164], [2.939, 5.966, 11.235], [1.063, 8.63, 16.446], [9.216, 4.729, 6.279], [3.746, 9.859, 6.746], [6.428, 7.874, 8.606], [5.076, 3.48, 6.117], [2.205, 9.547, 6.205], [0.645, 10.102, 6.049], [0.906, 2.618, 6.38], [0.977, 9.071, 9.017], [0.717, 1.18, 5.577], [5.678, 3.16, 10.748], [3.995, 2.358, 6.646], [5.842, 6.102, 6.684], [2.51, 2.918, 6.254], [4.596, 0.791, 9.029], [4.327, 0.617, 10.585], [0.59, 2.769, 8.0], [10.373, 3.712, 5.703], [2.336, 8.421, 11.088], [10.183, 8.895, 5.354], [2.007, 8.937, 18.719], [5.862, 1.442, 12.688], [10.153, 6.19, 12.306], [9.872, 4.572, 23.824], [10.004, 9.08, 18.919], [4.635, 4.587, 20.002], [1.162, 5.977, 21.928], [1.123, 0.437, 24.117], [6.372, 8.345, 25.214], [2.868, 3.098, 25.216], [6.372, 9.819, 23.824], [4.602, 8.435, 21.454], [1.296, 5.031, 20.069], [6.371, 1.846, 23.631], [0.349, 3.271, 16.284], [4.661, 0.69, 22.046], [4.62, 1.802, 25.589], [1.122, 1.807, 25.589], [4.577, 5.897, 22.011], [6.324, 7.394, 21.49], [9.872, 3.1, 25.216], [2.873, 9.822, 23.83], [9.765, 7.305, 21.551], [6.369, 3.097, 25.215], [1.069, 8.514, 21.282], [1.122, 7.055, 25.589], [9.875, 8.349, 25.218], [9.282, 10.166, 17.194], [2.872, 1.849, 23.63], [4.446, 9.653, 17.944], [4.621, 0.435, 24.115], [4.619, 5.683, 24.109], [2.646, 10.003, 17.038], [6.375, 7.095, 23.627], [9.923, 1.144, 20.016], [8.118, 1.802, 25.587], [1.026, 10.136, 20.042], [8.965, 3.794, 18.36], [3.02, 7.314, 21.546], [8.123, 7.052, 25.582], [1.121, 5.688, 24.113], [7.204, 3.111, 17.285], [1.118, 4.249, 25.642], [8.188, 5.803, 21.986], [7.275, 9.738, 17.286], [6.376, 8.393, 19.481], [4.62, 4.243, 25.637], [8.061, 4.754, 20.121], [6.425, 0.645, 19.752], [9.878, 1.851, 23.632], [2.872, 8.347, 25.216], [9.571, 10.125, 15.335], [7.937, 7.397, 12.036], [3.044, 1.428, 17.007], [9.805, 6.007, 19.98], [8.12, 4.244, 25.638], [8.225, 0.748, 22.057], [9.874, 9.822, 23.829], [10.495, 3.506, 21.275], [9.669, 2.046, 14.25], [6.371, 4.569, 23.824], [3.084, 1.916, 21.473], [3.947, 3.659, 18.35], [4.623, 7.05, 25.582], [2.87, 7.098, 23.629], [9.882, 7.101, 23.63], [8.046, 3.028, 21.245], [8.12, 5.684, 24.111], [8.127, 8.352, 21.507], [2.868, 4.571, 23.827], [8.121, 0.433, 24.116], [4.624, 9.492, 25.641], [8.12, 9.494, 25.641], [1.124, 9.497, 25.646], [6.389, 1.646, 21.507], [3.807, 4.278, 9.381], [3.074, 6.115, 19.932], [9.463, 7.236, 10.945], [8.482, 6.286, 13.655], [0.449, 7.673, 17.843], [6.074, 9.825, 18.587], [4.24, 3.353, 15.725], [8.662, 1.573, 17.345], [9.017, 7.456, 14.71], [5.314, 4.696, 15.035], [3.556, 9.429, 15.348], [6.296, 4.84, 16.558], [6.344, 5.897, 20.131], [9.849, 0.294, 13.516], [7.342, 3.059, 15.075], [0.569, 0.723, 17.681], [2.693, 3.758, 20.833], [10.324, 8.965, 11.359], [9.726, 1.97, 21.577], [1.001, 3.34, 18.889], [2.642, 0.785, 19.957], [0.997, 0.914, 21.965], [10.412, 2.58, 17.733], [4.274, 5.994, 15.125], [6.829, 5.902, 14.094], [1.217, 6.112, 18.186], [6.542, 3.744, 19.117], [5.649, 1.856, 17.334], [5.178, 3.988, 13.246], [4.995, 3.041, 21.229]]}, "structure_after_r2SCAN": {"cell_angstrom": [10.5, 10.5, 31.0], "elements": "Si Si Si O O Si O Si O O O O O Si O Si O Si O O O Si O O Si O O O O O Si Si Si O Si Si O Si O O O O Si O Si O O O O O Si Si O O O Si Si O O O Si O O Si O O O O O O O O O O Hf O Hf Hf Hf O O Hf O O O O O O Hf Hf O Hf Hf O O Hf Hf O O Hf Hf Hf O O O Hf O Hf O Hf Hf O O O O O Hf O O Hf O O O O O O O O O O Hf O O O O O Hf O O Hf O O O Hf O O Te Mo Mo Mo O O O Mo O O O Te O O O O Mo O O O Mo O O O O O O O", "tags": "011111111000010101011101111100100011001111100111110000000001000010010111211122221121122112212122121221212111221211121122111121211211222121222221111111111111111111111111111111", "positions_angstrom": [[6.223, 4.49, 6.723], [5.472, 4.218, 9.607], [8.964, 2.231, 11.053], [3.585, 2.354, 12.172], [8.086, 10.378, 13.382], [2.81, 5.475, 9.677], [1.254, 5.008, 9.282], [4.497, 2.455, 17.145], [9.842, 1.017, 11.583], [4.187, 0.811, 6.072], [7.568, 8.087, 6.174], [6.368, 3.982, 8.251], [7.666, 4.291, 5.975], [3.507, 7.44, 11.677], [9.73, 7.758, 7.655], [3.211, 0.837, 11.706], [4.166, 2.169, 8.266], [6.669, 10.41, 12.587], [9.373, 4.705, 7.909], [8.28, 2.943, 12.365], [3.314, 10.365, 12.971], [4.154, 9.231, 13.804], [4.89, 8.663, 6.527], [3.648, 7.773, 13.24], [8.804, 3.007, 13.933], [3.746, 6.69, 8.905], [5.972, 5.706, 10.03], [6.934, 10.008, 11.024], [3.679, 10.112, 8.366], [10.27, 10.38, 7.383], [7.41, 0.112, 9.597], [9.988, 9.17, 8.396], [6.169, 7.696, 6.983], [6.127, 0.39, 8.548], [5.256, 7.08, 9.555], [5.205, 2.732, 12.268], [9.416, 6.224, 5.625], [9.2, 7.764, 6.12], [9.75, 3.448, 10.283], [9.819, 7.554, 17.135], [5.71, 9.379, 13.36], [1.803, 0.418, 10.953], [1.3, 9.406, 10.586], [8.571, 9.499, 9.074], [10.389, 3.931, 8.922], [4.91, 7.844, 10.929], [8.024, 1.594, 9.87], [9.614, 4.443, 14.039], [2.94, 5.967, 11.248], [1.67, 8.37, 16.342], [9.216, 4.729, 6.279], [3.746, 9.859, 6.746], [6.428, 7.874, 8.606], [5.076, 3.48, 6.117], [2.205, 9.547, 6.205], [0.645, 10.102, 6.049], [0.906, 2.618, 6.38], [0.977, 9.071, 9.017], [0.717, 1.18, 5.577], [5.763, 3.152, 10.776], [3.995, 2.358, 6.646], [5.842, 6.102, 6.684], [2.51, 2.918, 6.254], [4.596, 0.791, 9.029], [4.375, 0.615, 10.586], [0.59, 2.769, 8.0], [10.373, 3.712, 5.703], [2.45, 8.441, 11.024], [10.183, 8.895, 5.354], [2.377, 8.7, 18.688], [5.999, 1.381, 12.694], [10.216, 5.977, 11.992], [10.298, 4.249, 23.807], [10.458, 8.905, 18.95], [5.047, 4.324, 20.031], [1.577, 5.651, 21.907], [1.549, 0.114, 24.1], [6.798, 8.022, 25.197], [3.294, 2.776, 25.2], [6.798, 9.496, 23.808], [5.01, 8.11, 21.491], [1.701, 4.73, 20.015], [6.798, 1.524, 23.615], [0.644, 3.003, 16.214], [5.087, 0.378, 22.016], [5.046, 1.479, 25.572], [1.548, 1.484, 25.572], [4.99, 5.562, 21.98], [6.746, 7.094, 21.48], [10.298, 2.778, 25.2], [3.299, 9.499, 23.814], [10.178, 6.956, 21.536], [6.795, 2.774, 25.199], [1.507, 8.191, 21.298], [1.548, 6.732, 25.573], [10.301, 8.027, 25.201], [9.604, 9.829, 17.149], [3.298, 1.526, 23.614], [4.778, 9.531, 17.965], [5.048, 0.112, 24.099], [5.046, 5.361, 24.093], [2.991, 9.932, 17.053], [6.801, 6.772, 23.61], [10.388, 0.886, 20.008], [8.544, 1.479, 25.571], [1.416, 9.85, 20.123], [9.332, 3.528, 18.34], [3.42, 6.999, 21.542], [8.549, 6.729, 25.566], [1.547, 5.366, 24.097], [7.573, 2.865, 17.29], [1.544, 3.926, 25.626], [8.599, 5.488, 21.983], [7.588, 9.491, 17.256], [6.69, 8.121, 19.479], [5.046, 3.92, 25.621], [8.469, 4.434, 20.115], [6.838, 0.399, 19.699], [10.304, 1.528, 23.616], [3.299, 8.025, 25.199], [9.847, 9.913, 15.269], [8.112, 7.367, 12.191], [3.343, 1.36, 16.983], [10.206, 5.654, 19.986], [8.546, 3.922, 25.622], [8.64, 0.442, 22.026], [10.3, 9.499, 23.813], [10.899, 3.205, 21.273], [9.927, 1.846, 14.153], [6.797, 4.246, 23.807], [3.503, 1.616, 21.45], [4.309, 3.506, 18.356], [5.049, 6.727, 25.566], [3.297, 6.776, 23.613], [10.309, 6.778, 23.614], [8.462, 2.73, 21.276], [8.547, 5.361, 24.095], [8.551, 8.025, 21.474], [3.295, 4.248, 23.811], [8.548, 0.111, 24.1], [5.05, 9.169, 25.624], [8.547, 9.171, 25.625], [1.55, 9.174, 25.63], [6.79, 1.359, 21.486], [3.843, 4.255, 9.455], [3.454, 5.835, 19.902], [9.414, 7.214, 10.871], [8.899, 6.1, 13.624], [0.964, 7.569, 17.773], [6.422, 9.561, 18.586], [4.536, 3.324, 15.732], [9.015, 1.299, 17.347], [9.651, 7.199, 14.625], [5.701, 4.617, 15.107], [3.875, 9.462, 15.347], [6.656, 4.648, 16.649], [6.777, 5.612, 20.109], [9.97, 0.093, 13.454], [7.699, 2.96, 15.088], [0.922, 0.452, 17.519], [3.069, 3.448, 20.813], [10.42, 8.821, 11.349], [10.128, 1.673, 21.581], [1.363, 3.076, 18.807], [3.026, 0.503, 19.92], [1.41, 0.587, 21.97], [10.771, 2.286, 17.667], [4.77, 5.998, 15.177], [7.291, 5.756, 14.234], [1.514, 5.934, 18.144], [6.927, 3.413, 19.159], [5.959, 1.721, 17.244], [5.459, 3.933, 13.3], [5.376, 2.734, 21.228]]}, "run_times": ["melt and quench of 2 cells with the learned potential PET-MAD, 64 runs (174 atoms): 2,649 to 7,517 s each on 4 vCPUs (AMD EPYC, Intel Xeon).", "r²SCAN relaxation, 128 runs (174 atoms): 119 to 996 s each on 16 vCPUs (AMD EPYC, Intel Xeon).", "HSE06 single point, 4 runs (174 atoms): 611 to 1,104 s each on 16 vCPUs (AMD EPYC, Intel Xeon)."]}